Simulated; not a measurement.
{"material": "amorphous SiO₂/largely crystalline HfO₂ with an oxide layer of 75% Rb and 25% Ti", "family": "dipole layers between amorphous silica and largely crystalline hafnia", "design": {"dopant": "Ti", "codopant": "Rb", "share": 75}, "added_cations_1e14_per_cm2": {"Rb": 5.44, "Ti": 1.81}, "method": "Learned potentials made this structure. NEP89 quenched the two films, and PET-MAD relaxed them, and then, with every mass set to 25 u, melted the middle of the stack at 5000 K, held it at 3200 K for 4.5 ps, cooled it to 1400 K in 9 ps and then to 100 K, and relaxed it. r²SCAN at 500 eV (PAW, Γ point, dipole correction) then relaxed it for up to 12 steps, towards 0.12 eV/Å. Atoms tagged 0 stayed where the potentials put them, and those tagged 2 moved as one body. The undoped stacks' and crystalline oxides' values were calculated beforehand in the DFT code, with the same PAW files. A threshold shift is the vacuum step of a blank, which is the same stack with a layer of HfO₂, less this stack's.", "check_against_measurements": "This method missed its check: for six elements, differences between mean shifts were 0.32 V off, where 0.25 was allowed and predicting no change gives 0.44. That supports a large change's direction, and not its size. The other quantities are unchecked. No measured shift was compared for Rb. Measured with Ti alone, in other stacks: about +0.25 V for 1 nm of its oxide (Maeng et al., Applied Physics Letters 96, 082905, 2010).", "limits": "There is no silicon channel, gate metal or fixed charge, and the layer was put at the interface by hand. The potentials have no explicit long-range electrostatics. PET-MAD's energies favour large dipoles more than r²SCAN's do, so it probably exaggerates differences between layers. The slab's free faces can set its gap. The melt's height is fixed by an assumed volume for each oxide, which the added thickness mostly repeats.", "note": "This is one small glass. Its step scatters from glass to glass by 0.6 to 1.2 V, depending on the layer, so only the mean of many is a prediction. A state's shares are as the DFT code divides it among the atoms, and another division would give other shares.", "zero_of_the_shifts": "The blank only adds HfO₂ to HfO₂, which should shift nothing, yet its vacuum step lies 0.26 ± 0.05 V from that of the stack with no layer, for an unknown cause. So the zero of these shifts is unsure by about that much, and those from the blank were mostly more negative than the measured ones.", "threshold_shift_of_all_cells_V": {"mean": -1.564, "standard_error": 0.106, "cells": 126, "mean_from_the_stack_with_no_layer": -1.302}, "r2SCAN": {"vacuum_step_hafnia_less_silica_eV": -0.627, "slab_gap_eV": 3.251, "highest_filled_state_shares": {"Si": 0.05, "O": 0.93, "Hf": 0.0, "Ti": 0.0, "Rb": 0.01}, "lowest_empty_state_shares": {"Si": 0.01, "O": 0.23, "Hf": 0.05, "Ti": 0.72, "Rb": 0.0}, "threshold_shift_V": -1.152, "largest_force_left_eV_per_angstrom": 0.064, "dopants": {"Rb": {"effective_coordination_number": 5.1, "oxygen_bond_angstrom": 2.868, "share_of_its_oxygens_on_Si": 0.79, "share_of_its_oxygens_on_Hf": 0.25}, "Ti": {"effective_coordination_number": 3.87, "oxygen_bond_angstrom": 1.81, "share_of_its_oxygens_on_Si": 0.12, "share_of_its_oxygens_on_Hf": 0.75}}, "Si_O_Si_bridges": 44, "oxygens_on_one_Si": 8, "O_O_bonds": 0}, "structure_from_the_learned_potentials": {"cell_angstrom": [10.5, 10.5, 29.0], "elements": "Si O O Si O O O O O O O O O O Si O O O O Si O Si O Si O O O Si O O Si O Si Si O O O O O Si O O Si Si Si Si Si O O O O O O Si Si O O O Si Si Si Si O O O O O O Si Si O O O O O Hf O O Hf Hf O O O Hf Hf O Hf O Hf O O Hf O O O O O O O O O O Hf Hf O Hf O Hf Hf Hf O O Hf O O O O O O O O Hf O O O O O O Hf O O Hf O Hf Hf O Hf O Hf Hf Hf O O O O O O O Ti Rb Rb O Ti O O Rb Rb Rb Rb", "tags": "011000001100101101111111010100100110011011101011111001101100001100000110122221121212221222111222221221211121111121112211121121211222111122212122111111111111111", "positions_angstrom": [[5.218, 5.362, 7.812], [0.873, 6.074, 11.815], [8.519, 3.673, 9.158], [4.324, 3.213, 5.923], [1.137, 1.319, 5.739], [6.629, 0.207, 5.941], [0.399, 10.289, 7.893], [4.559, 6.758, 7.253], [0.894, 2.01, 9.961], [2.092, 1.418, 12.204], [2.836, 3.386, 5.281], [2.194, 7.564, 6.469], [0.751, 8.023, 9.738], [7.838, 1.337, 8.058], [1.716, 3.171, 9.192], [9.434, 6.125, 9.85], [4.456, 1.588, 6.052], [9.077, 9.425, 9.588], [4.408, 7.142, 11.52], [8.344, 1.438, 12.242], [6.905, 6.256, 11.435], [4.293, 9.922, 9.225], [3.27, 0.435, 9.951], [4.675, 3.12, 10.559], [0.028, 6.51, 5.32], [8.455, 10.275, 12.206], [10.154, 7.907, 7.474], [0.044, 6.922, 10.811], [5.563, 3.87, 5.047], [4.366, 4.037, 7.346], [0.676, 1.344, 11.406], [4.326, 9.26, 6.1], [7.028, 4.199, 5.749], [9.66, 4.816, 8.934], [9.617, 7.99, 11.705], [3.38, 8.829, 8.465], [7.637, 2.713, 5.957], [5.317, 9.261, 10.3], [4.586, 1.854, 11.614], [1.472, 2.885, 6.017], [3.502, 3.139, 16.379], [5.877, 8.878, 13.044], [4.927, 8.703, 11.839], [0.607, 7.782, 6.151], [1.855, 9.649, 16.463], [0.201, 0.11, 6.272], [9.442, 9.502, 11.207], [5.316, 5.671, 9.365], [9.946, 1.985, 12.23], [5.927, 2.857, 9.497], [3.633, 9.75, 12.204], [1.792, 2.91, 7.609], [9.182, 0.542, 5.96], [5.45, 5.921, 11.024], [7.516, 2.39, 9.319], [9.522, 5.233, 7.37], [3.215, 3.318, 9.817], [0.372, 10.27, 11.23], [10.381, 8.952, 8.706], [7.81, 1.194, 6.457], [5.103, 0.162, 6.493], [3.623, 8.076, 7.039], [0.698, 4.428, 9.279], [7.862, 1.676, 10.698], [5.194, 0.178, 8.101], [0.514, 9.245, 5.436], [6.644, 5.122, 7.044], [0.252, 3.848, 5.544], [9.777, 5.136, 5.783], [3.412, 0.719, 11.559], [0.614, 8.651, 16.446], [8.309, 4.967, 5.061], [1.896, 4.41, 18.412], [5.444, 8.431, 22.128], [5.446, 5.712, 21.944], [1.948, 6.966, 23.526], [1.947, 5.713, 21.944], [5.545, 1.985, 18.184], [8.908, 5.911, 19.753], [5.442, 1.711, 23.517], [7.104, 9.853, 20.258], [3.692, 0.418, 23.882], [3.659, 1.912, 19.952], [7.193, 9.549, 22.414], [0.195, 4.304, 22.432], [1.942, 3.186, 22.135], [3.717, 8.745, 18.385], [7.191, 2.858, 23.952], [8.941, 1.711, 23.52], [8.944, 3.189, 22.139], [0.182, 1.824, 19.932], [3.765, 3.337, 18.45], [7.196, 1.817, 20.162], [7.193, 8.113, 23.948], [1.938, 0.462, 21.931], [8.948, 5.717, 21.95], [8.941, 0.464, 21.931], [1.946, 8.433, 22.128], [5.031, 7.407, 18.917], [0.192, 2.858, 23.953], [5.442, 0.46, 21.93], [8.89, 4.362, 18.268], [3.694, 4.301, 22.424], [1.901, 0.737, 19.833], [8.825, 1.858, 18.195], [5.698, 5.793, 19.835], [3.696, 8.114, 23.947], [1.773, 5.78, 19.859], [7.217, 3.132, 18.682], [0.062, 3.24, 18.425], [0.101, 7.067, 20.145], [7.43, 8.117, 16.628], [5.445, 6.965, 23.527], [3.319, 8.944, 16.395], [3.723, 4.865, 20.203], [5.48, 4.408, 18.36], [7.191, 0.416, 23.887], [3.698, 5.67, 23.899], [5.51, 9.818, 18.233], [1.937, 1.929, 18.069], [7.181, 6.214, 18.277], [3.695, 9.549, 22.41], [7.276, 4.474, 20.308], [3.635, 9.827, 20.174], [7.195, 5.67, 23.904], [2.221, 7.402, 18.763], [8.945, 8.436, 22.136], [9.692, 6.793, 17.888], [8.927, 0.55, 19.786], [5.445, 3.185, 22.132], [0.202, 5.67, 23.907], [1.941, 1.711, 23.519], [8.91, 9.413, 18.546], [5.457, 0.7, 19.778], [7.022, 8.42, 18.647], [0.1, 4.523, 20.23], [0.196, 9.551, 22.412], [0.19, 0.416, 23.887], [8.947, 6.968, 23.532], [0.229, 8.403, 18.563], [7.194, 4.303, 22.429], [1.847, 9.942, 18.165], [3.692, 2.859, 23.948], [0.199, 8.114, 23.946], [7.35, 7.193, 20.336], [4.896, 4.427, 11.51], [7.562, 2.047, 13.434], [0.291, 9.815, 20.244], [8.182, 6.45, 16.766], [7.891, 7.491, 13.628], [7.252, 7.666, 8.716], [1.815, 0.501, 15.594], [1.944, 2.239, 16.269], [0.438, 3.169, 16.342], [7.994, 5.412, 15.409], [9.896, 4.284, 13.775], [2.228, 7.622, 13.563], [6.218, 10.451, 15.242], [5.835, 3.911, 14.296]]}, "structure_after_r2SCAN": {"cell_angstrom": [10.5, 10.5, 29.0], "elements": "Si O O Si O O O O O O O O O O Si O O O O Si O Si O Si O O O Si O O Si O Si Si O O O O O Si O O Si Si Si Si Si O O O O O O Si Si O O O Si Si Si Si O O O O O O Si Si O O O O O Hf O O Hf Hf O O O Hf Hf O Hf O Hf O O Hf O O O O O O O O O O Hf Hf O Hf O Hf Hf Hf O O Hf O O O O O O O O Hf O O O O O O Hf O O Hf O Hf Hf O Hf O Hf Hf Hf O O O O O O O Ti Rb Rb O Ti O O Rb Rb Rb Rb", "tags": "011000001100101101111111010100100110011011101011111001101100001100000110122221121212221222111222221221211121111121112211121121211222111122212122111111111111111", "positions_angstrom": [[5.218, 5.362, 7.812], [1.083, 6.065, 11.67], [8.556, 3.66, 9.154], [4.324, 3.213, 5.923], [1.137, 1.319, 5.739], [6.629, 0.207, 5.941], [0.399, 10.289, 7.893], [4.559, 6.758, 7.253], [0.976, 1.971, 9.97], [2.173, 1.362, 12.228], [2.836, 3.386, 5.281], [2.194, 7.564, 6.469], [0.799, 8.031, 9.694], [7.838, 1.337, 8.058], [1.761, 3.152, 9.194], [9.497, 6.115, 9.842], [4.456, 1.588, 6.052], [9.106, 9.396, 9.629], [4.484, 7.135, 11.535], [8.453, 1.408, 12.237], [6.958, 6.165, 11.381], [4.322, 9.897, 9.225], [3.317, 0.398, 9.99], [4.719, 3.114, 10.569], [0.028, 6.51, 5.32], [8.585, 10.248, 12.239], [10.154, 7.907, 7.474], [0.147, 6.896, 10.755], [5.563, 3.87, 5.047], [4.366, 4.037, 7.346], [0.768, 1.284, 11.403], [4.326, 9.26, 6.1], [7.028, 4.199, 5.749], [9.695, 4.796, 8.93], [9.748, 7.938, 11.725], [3.38, 8.829, 8.465], [7.637, 2.713, 5.957], [5.37, 9.219, 10.257], [4.655, 1.849, 11.618], [1.472, 2.885, 6.017], [4.83, 2.712, 16.19], [6.132, 8.844, 12.919], [5.061, 8.678, 11.824], [0.607, 7.782, 6.151], [3.232, 9.21, 16.289], [0.201, 0.11, 6.272], [9.531, 9.45, 11.236], [5.307, 5.651, 9.365], [10.052, 1.948, 12.229], [5.985, 2.852, 9.526], [3.798, 9.74, 12.237], [1.792, 2.91, 7.609], [9.182, 0.542, 5.96], [5.475, 5.893, 11.023], [7.564, 2.372, 9.338], [9.522, 5.233, 7.37], [3.261, 3.295, 9.813], [0.474, 10.209, 11.232], [10.381, 8.952, 8.706], [7.81, 1.194, 6.457], [5.103, 0.162, 6.493], [3.623, 8.076, 7.039], [0.728, 4.397, 9.284], [7.966, 1.642, 10.694], [5.194, 0.178, 8.101], [0.514, 9.245, 5.436], [6.644, 5.122, 7.044], [0.252, 3.848, 5.544], [9.777, 5.136, 5.783], [3.518, 0.69, 11.586], [1.966, 8.24, 16.24], [8.309, 4.967, 5.061], [3.234, 3.963, 18.204], [6.793, 7.952, 21.922], [6.794, 5.233, 21.737], [3.296, 6.487, 23.319], [3.295, 5.234, 21.737], [6.862, 1.531, 17.993], [10.247, 5.447, 19.526], [6.791, 1.232, 23.31], [8.448, 9.385, 20.06], [5.041, -0.061, 23.675], [4.996, 1.456, 19.766], [8.542, 9.069, 22.207], [1.543, 3.824, 22.225], [3.29, 2.707, 21.928], [5.06, 8.276, 18.224], [8.54, 2.379, 23.745], [10.29, 1.232, 23.313], [10.293, 2.71, 21.932], [1.527, 1.359, 19.746], [5.113, 2.888, 18.269], [8.54, 1.347, 19.947], [8.542, 7.633, 23.741], [3.286, -0.017, 21.724], [10.297, 5.238, 21.743], [10.29, -0.015, 21.724], [3.295, 7.954, 21.921], [6.382, 6.94, 18.717], [1.54, 2.378, 23.746], [6.791, -0.019, 21.723], [10.226, 3.892, 18.048], [5.043, 3.822, 22.217], [3.242, 0.281, 19.646], [10.182, 1.383, 18.004], [7.055, 5.327, 19.616], [5.044, 7.635, 23.74], [3.111, 5.314, 19.654], [8.563, 2.656, 18.462], [1.393, 2.774, 18.235], [1.43, 6.599, 19.926], [8.728, 7.726, 16.438], [6.794, 6.485, 23.32], [4.689, 8.502, 16.239], [5.073, 4.388, 19.986], [6.828, 3.962, 18.124], [8.54, -0.063, 23.68], [5.046, 5.19, 23.692], [6.833, 9.369, 18.054], [3.279, 1.476, 17.878], [8.546, 5.774, 18.052], [5.044, 9.07, 22.203], [8.62, 3.998, 20.084], [4.975, 9.362, 19.988], [8.544, 5.19, 23.697], [3.562, 6.944, 18.581], [10.294, 7.956, 21.929], [11.06, 6.337, 17.641], [10.278, 0.078, 19.585], [6.793, 2.706, 21.926], [1.551, 5.191, 23.7], [3.29, 1.232, 23.312], [10.26, 8.938, 18.366], [6.793, 0.245, 19.589], [8.344, 7.977, 18.454], [1.439, 4.055, 20.017], [1.545, 9.072, 22.205], [1.538, -0.063, 23.68], [10.296, 6.489, 23.326], [1.578, 7.94, 18.364], [8.542, 3.824, 22.222], [3.196, 9.496, 17.973], [5.041, 2.379, 23.741], [1.548, 7.635, 23.739], [8.692, 6.717, 20.131], [4.901, 4.419, 11.521], [7.639, 1.962, 13.428], [1.647, 9.344, 20.04], [9.524, 6.093, 16.525], [7.992, 7.228, 13.628], [7.309, 7.584, 8.772], [3.204, 0.06, 15.408], [3.273, 1.807, 16.09], [1.761, 2.724, 16.155], [9.286, 5.185, 15.083], [11.291, 4.074, 13.652], [1.932, 7.99, 13.372], [6.71, 10.416, 15.114], [6.552, 4.122, 14.328]]}, "run_times": ["melt and quench of 2 cells with the learned potential PET-MAD, 64 runs (159 atoms): 2,963 to 5,869 s each on 4 vCPUs (AMD EPYC, Intel Xeon).", "r²SCAN relaxation, 126 runs (159 atoms): 98 to 1,283 s each on 16 vCPUs (AMD EPYC, Intel Xeon).", "HSE06 single point, 4 runs (159 atoms): 597 to 708 s each on 16 vCPUs (AMD EPYC)."]}